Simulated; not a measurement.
{"formula": "Tb3Ni6Ga2", "space_group": "Im-3m", "property": "Bader charges", "method": {"name": "r²SCAN, with Bader's analysis of the density", "program": "our DFT code", "known_error": "In our tests on ten compounds of lanthanides with 4f in the core, our DFT code's charge on the lanthanide was 0.03 to 0.08 e higher than VASP's, and no other element's differed by more."}, "notes": ["A Bader charge is not an oxidation state: in a salt it's usually smaller, and in an alloy it also counts how the atoms share the space.", "Our own script averages the atoms' charges, and gives any maximum of the density on a bond between two like atoms of a non-metal or metalloid to those atoms.", "Electrons between the atoms, as in an electride, count as an atom's unless the density has a maximum there.", "The remaining notes are on the crystal's structure and ground state.", "Tb is calculated as trivalent, with its 4f electrons held in the core, so their moment and levels are left out. Its PAW file is pslibrary's, regenerated with an added f projector that was set by agreement with VASP."], "structure": {"cell": {"a": 8.841}, "sites": [["Tb", "12e", 0.2925, 0, 0], ["Ni", "24h", 0, 0.3358, 0.3358], ["Ga", "8c", 0.25, 0.25, 0.25]], "relaxed_in": "r²SCAN", "starting_structure": "a calculated one from the Materials Project"}, "values": {"mean_charges_e": {"Tb": 1.28, "Ni": -0.53, "Ga": -0.3}, "mean_basin_volumes_Å3": {"Tb": 18.2, "Ni": 14.0, "Ga": 16.8}, "electrons_outside_the_atoms_per_formula_unit": 0.05}, "ground_state": {"method": "r²SCAN", "program": "our DFT code", "energy_above_hull_meV_per_atom": 0, "magnetic_order_without_4f_moments": "none"}, "notes_on_the_results": {"notes": ["The density has maxima away from the nuclei, whose 0.05 electrons per formula unit belong to no atom."]}, "run_times": {"this_property": ["Our DFT code, r²SCAN single point with Bader charges (22 atoms, 7×7×7 k-mesh): 77 s on 4 vCPUs (AMD EPYC)."]}}